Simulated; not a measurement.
{"material": "amorphous B₆₅Al₁₉Si₁₀Mg₆ oxide", "nominal_atomic_percent": {"Al": 7.54, "B": 25.79, "Mg": 2.38, "O": 60.32, "Si": 3.97}, "how_its_cells_were_made": "The learned potential PET-MAD-S 1.6 cooled 6 melts of about 99 atoms (starting temperature 3100 to 3600 K) at 84 to 100 K/ps, with its pressure corrected to DFT's, to 45% of their starting temperature, and then to 300 K in a few ps. VASP, in r²SCAN+rVV10 without spin, then relaxed each glass's atoms and volume at 0 K. Springs kept the hot anions from pairing. So fast a quench leaves more disorder than a real glass has, and the composition may really crystallise or unmix.", "cell": "Number 1 of 6. One cell's values scatter about the glass's.", "atoms_in_the_cell": {"Al": 8, "B": 26, "Mg": 2, "O": 61, "Si": 4}, "structure": {"method": "A learned potential's quench, last relaxed in r²SCAN+rVV10 by our DFT code.", "cubic_cell_side_angstrom": 10.874, "positions_angstrom": {"Al": [[5.23, 2.7, 2.68], [8.12, 5.73, 5.22], [10.38, 1.33, 10.51], [7.34, 7.02, 0.12], [3.23, 5.21, 5.13], [9.93, 8.36, 7.26], [7.48, 1.84, 0.84], [2.26, 5.61, 9.27]], "B": [[4.44, 9.62, 1.17], [6.48, 3.59, 7.89], [1.63, 6.03, 3.19], [4.34, 1.36, 4.93], [6.93, 9.79, 0.52], [7.88, 2.19, 3.62], [10.06, 6.64, 3.34], [5.64, 6.94, 4.69], [1.37, 6.81, 6.76], [5.85, 10.3, 5.22], [7.26, 8.34, 6.0], [9.18, 8.99, 3.27], [0.31, 9.65, 0.83], [4.03, 1.06, 0.44], [10.67, 2.38, 6.76], [2.21, 3.07, 6.82], [2.73, 7.94, 2.02], [5.72, 5.2, 1.34], [1.09, 7.34, 0.28], [9.89, 2.0, 2.26], [6.57, 8.89, 3.47], [2.51, 10.68, 4.92], [6.99, 3.05, 5.59], [5.04, 6.16, 9.86], [9.96, 0.44, 8.02], [5.81, 3.77, 10.13]], "Mg": [[1.75, 8.34, 4.9], [9.37, 9.25, 9.89]], "O": [[5.47, 3.64, 8.83], [2.49, 2.28, 7.92], [2.32, 4.04, 9.84], [4.8, 2.46, 4.31], [0.23, 1.4, 2.43], [9.44, 1.14, 9.08], [8.56, 8.47, 6.22], [7.46, 1.97, 4.88], [9.33, 2.07, 0.97], [6.16, 6.85, 9.7], [0.2, 8.39, 0.27], [4.76, 6.02, 4.94], [2.42, 5.04, 3.56], [7.02, 2.18, 2.54], [5.24, 4.92, 10.78], [2.2, 6.56, 5.72], [5.78, 9.34, 1.15], [0.73, 6.27, 10.37], [5.69, 7.85, 3.68], [8.96, 6.04, 3.76], [6.7, 3.04, 10.8], [6.36, 2.81, 6.79], [8.93, 6.29, 0.02], [6.34, 9.34, 6.09], [5.15, 0.49, 5.63], [10.63, 1.02, 6.98], [9.62, 10.3, 3.25], [7.87, 8.63, 3.08], [10.36, 10.52, 0.21], [3.81, 6.38, 9.43], [9.74, 7.53, 8.82], [9.52, 3.08, 6.96], [7.75, 8.78, 0.04], [9.22, 2.37, 3.37], [5.28, 4.36, 2.24], [7.22, 4.29, 5.12], [4.6, 1.58, 1.55], [6.51, 6.26, 1.45], [9.91, 9.93, 8.1], [10.18, 8.04, 3.34], [3.84, 10.55, 0.39], [2.18, 7.4, 3.16], [7.58, 4.35, 8.16], [10.0, 4.81, 8.93], [1.38, 6.18, 7.92], [2.3, 7.36, 0.83], [6.84, 7.04, 5.55], [0.29, 5.93, 2.91], [0.53, 7.91, 6.47], [7.3, 0.2, 0.4], [1.09, 1.79, 10.19], [9.2, 5.72, 6.58], [0.9, 3.03, 6.32], [1.13, 10.5, 4.44], [6.2, 10.15, 3.88], [3.68, 1.8, 10.24], [1.04, 9.87, 1.94], [2.99, 1.09, 4.82], [3.11, 9.59, 5.3], [3.7, 8.85, 2.04], [3.1, 3.92, 6.28]], "Si": [[10.0, 6.21, 9.72], [0.31, 10.79, 3.1], [2.38, 2.48, 9.53], [9.1, 4.49, 7.61]]}}, "density": {"method": "The volume that VASP's r²SCAN+rVV10 gave after the learned potential's quench.", "known_error": "It was 4% from the measured density (root mean square) in 45 oxide glasses and dense films.", "g_per_cm3": 2.11}, "thermal_conductivity": {"method": "Calculated by the harmonic theory of Allen and Feldman, in r²SCAN+rVV10 without spin, by our plane-wave PAW DFT code. That relaxed the cell's atoms again at its volume, to 0.003 eV/Å, and found its force constants by perturbation theory, at 500 eV and Γ. They were interpolated to 4×4×4 wavevectors, with the long-ranged forces of the Born charges. A mode's diffusivity sums its couplings to the others by the heat flux, and we gave that sum's delta function a Gaussian's standard deviation of 1.8 meV, which is four spacings of the lower half of the modes. The modes have Bose–Einstein statistics, and the structure is frozen at every temperature. Anharmonicity, the long free paths of sound waves, any electrons' heat and a film's interfaces are left out.", "known_error": "It usually reads low, and it failed its check on films. For about 55 bulk oxide glasses at room temperature, it gave a median 0.8 of the measured value, and 0.65 to 1.1 for eight in ten. About a quarter of those were measured as diffusivities, which we multiplied by our own heat capacities. For 19 oxide and nitride films the median was 0.8 too, but that range was 0.5 to 1.6, and it predicted the changes between one laboratory's films no better than assuming none. In–Zn and In–Ga–Zn oxides read 0.45 to 0.75, and no oxide of Hf or Zr could be checked. Other temperatures are nearly unchecked, and the cold values can be much lower still, as Si₃N₄'s was at 100 K.", "at_300_k_w_per_m_k": 0.655, "along_x_y_and_z_at_300_k_w_per_m_k": [0.732, 0.65, 0.583], "by_temperature_w_per_m_k": {"100 K": 0.331, "150 K": 0.447, "200 K": 0.534, "250 K": 0.601, "300 K": 0.655, "400 K": 0.735, "500 K": 0.79, "600 K": 0.83}}, "dielectric_response": {"method": "Perturbation theory in r²SCAN+rVV10 by our DFT code, on a shifted 2×2×2 mesh, with the ions' part from the harmonic modes at Γ. One soft mode can dominate that part in a cell.", "known_error": "These weren't themselves checked against measurements. In 356 oxide cells both constants were a median 2% above those of a method in VASP, whose static constant erred by about 25% against measured oxides. That one was 1.6 to 1.8 times too high for five of nine films with much La or Zr, and only 0.4 to 0.6 of the four highest measured constants, those of Nb₂O₅, SrTa₂O₆, LaLuO₃ and a bismuth borate.", "electronic_dielectric_constant": 2.24, "static_dielectric_constant": 4.25, "mean_born_charges_e": {"Al": 2.77, "B": 2.19, "Mg": 1.94, "O": -1.57, "Si": 3.17}}, "run_times": ["r²SCAN+rVV10 relaxation, perturbation theory with a field and Allen–Feldman sums in our DFT code (101 atoms): 429 s on 16 vCPUs (AMD EPYC)."]}